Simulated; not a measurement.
{"formula": "Na2AcIrH8", "space_group": "P-3m1", "property": "refractive index and optical absorption", "method": {"name": "r²SCAN by independent particles, moved to HSE06's gap, without excitons, local fields, phonons or spin–orbit coupling", "program": "dft", "known_error": "In our tests on 54 crystals with direct gaps over 1.2 eV, it missed the refractive index measured below the gap by 3% on average, while Abbe numbers were about a quarter too high, and absorption near the edge was often only half the measured."}, "notes": ["If p, d or f levels of Ir form a band edge, spin–orbit coupling mixes them, which can shrink the spread between polarisations.", "If this gap lies between the filled and the empty d levels of Ir, excitations within that shell can absorb light far below it.", "The onsets share the error of HSE06's gap. In our tests on nine compounds of Pd, Pt or Ir without moments, none an oxide, fluoride or chloride, HSE06 missed the measured gap by 0.3 eV on average, either way.", "The remaining notes are on the crystal's structure and ground state.", "The gap in r²SCAN is typically 20 to 30% too narrow, by our tests."], "caution": "Some of these results are doubtful; see the notes after them.", "values": {"refractive_index_at_long_wavelengths": 2.06, "electronic_permittivity": 4.26, "refractive_index_at_589_nm": 2.15, "refractive_index_at_589_nm_by_polarisation": {"across c": 2.12, "along c": 2.2}, "birefringence_at_long_wavelengths": 0.078, "birefringence_at_589_nm": 0.074, "abbe_number": 17, "onset_of_direct_absorption_at_1_per_μm_eV": 3.72, "onset_above_band_gap_eV": 0.45, "onset_of_direct_absorption_at_10_per_μm_eV": 3.77, "direct_absorption_at_589_nm_per_μm": 0, "efficiency_of_an_ideal_solar_cell_0.5_μm_thick_by_direct_absorption_percent": 0.4}, "structure": {"cell": {"a": 4.902, "c": 6.625}, "sites": [["Na", "2d", "1/3", "2/3", 0.3785], ["Ac", "1a", 0, 0, 0], ["Ir", "1b", 0, 0, 0.5], ["H", "2d", "1/3", "2/3", 0.0344], ["H", "6i", 0.1569, 0.8431, 0.651]], "relaxed_in": "r²SCAN", "starting_structure": "a calculated one from the Alexandria database"}, "ground_state": {"method": "r²SCAN", "program": "dft", "energy_above_hull_meV_per_atom": 31, "magnetic_order": "none"}, "notes_on_the_results": {"notes": ["Every transition is moved up by 0.43 eV, which makes the least direct gap 3.72 eV, as in HSE06. The band gap in HSE06 is 3.28 eV, and without phonons nothing is absorbed between the two.", "The transition across r²SCAN's least direct gap, at A, is allowed: its Kane energy 2|p|²/m is 7.71 eV, as a mean over polarisations (12 across c and 0.00 along c). That is summed over the 2 transitions within about 0.03 eV of the lowest.", "Some polarisation reaches 1 per μm at 3.72 eV, and at 4.07 eV all of them do, a spread of 0.35 eV. By axis, it is first reached at 3.72 eV across c and 4.07 eV along c.", "Up to 11 eV, the mean ε₂, smoothed by 0.1 eV, has peaks of 7.3 at 6.4 eV and 4.6 at 10.0 eV.", "Spin–orbit coupling, which is left out, narrows the least direct gap by 0.08 eV, and may move the onsets by as much."]}, "run_times": {"this_property": ["HSE06 single point with band energies (12 atoms, 100 k-points, bands at 2 k-points): 31 s on 16 vCPUs (Intel Xeon).", "r²SCAN single point with independent-particle optics, 2 runs (12 atoms, 144 k-points): 8 s (1 k-point for the optics, 36 empty bands) and 6.5 min (50 empty bands, k·p interpolation between the k-points) on 4 vCPUs (Intel Xeon).", "Together these used 35 vCPU-minutes."]}}